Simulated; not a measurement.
{"formula": "BaV4O8", "space_group": "C2/m", "property": "refractive index and optical absorption", "method": {"name": "r²SCAN+U by independent particles, moved to HSE06's gap, without excitons, local fields, phonons or spin–orbit coupling", "program": "dft", "known_error": "We have no test on magnets, and in our tests on 54 other crystals with direct gaps over 1.2 eV, it missed the refractive index measured below the gap by 3% on average."}, "notes": ["HSE06 can hold up moments and open a false gap in a compound that is really a metal, as many with one d electron or a mixed valence are.", "The onsets share the error of HSE06's gap. In our tests on seven magnetic oxides of Ti or V, HSE06's gap was 0.9 to 2.2 eV wider than the measured one.", "Coordinates of k are in the reciprocal axes of the conventional cell.", "The remaining notes are on the crystal's structure and ground state.", "In our tests on oxides, the gap in r²SCAN with a U missed measured ones by 0.5 eV on average, and was about as often too wide as too narrow.", "r²SCAN+U can choose the wrong magnetic order, or give one to a crystal that really has none."], "caution": "Some of these results are doubtful; see the notes after them.", "values": {"refractive_index_at_long_wavelengths": 2.24, "electronic_permittivity": 5.0, "refractive_index_at_589_nm": 2.62, "refractive_index_at_589_nm_by_polarisation": {"perpendicular to the ab plane": 1.94, "along b": 2.22, "along a": 3.51}, "birefringence_at_long_wavelengths": 0.607, "birefringence_at_589_nm": 1.571, "abbe_number": null, "onset_of_direct_absorption_at_1_per_μm_eV": 1.69, "onset_above_band_gap_eV": 0.0, "onset_of_direct_absorption_at_10_per_μm_eV": 1.85, "direct_absorption_at_589_nm_per_μm": 16, "efficiency_of_an_ideal_solar_cell_0.5_μm_thick_by_direct_absorption_percent": 29.0}, "structure": {"cell": {"a": 10.037, "b": 5.948, "c": 8.062, "beta": 128.11}, "sites": [["Ba", "2a", 0, 0, 0], ["V", "4h", 0, 0.2584, 0.5], ["V", "4i", 0.256, 0, 0.529], ["O", "4i", 0.1678, 0, 0.6665], ["O", "4i", 0.3309, 0, 0.3461], ["O", "8j", 0.0907, 0.2452, 0.3377]], "relaxed_in": "r²SCAN+U (U = 1 eV on V)", "starting_structure": "a calculated one from the Alexandria database"}, "ground_state": {"method": "r²SCAN+U", "program": "dft", "energy_above_hull_meV_per_atom": 93, "magnetic_order": "ferromagnetic", "kind_of_order_is_decided_in_this_method": false}, "notes_on_the_results": {"notes": ["Every transition is moved up by 1.19 eV, which makes the least direct gap 1.69 eV, as in HSE06. That is also its band gap.", "The transition across r²SCAN+U's least direct gap, at the zone-boundary point k = (1, 0, 0), is weak: its Kane energy 2|p|²/m is 0.17 eV, as a mean over polarisations. No transition at that point up to 3.0 eV higher has a mean Kane energy of 1 eV.", "Some polarisation reaches 1 per μm at 1.69 eV, and at 2.64 eV all of them do, a spread of 0.94 eV. The first polarisation lies along a and the last perpendicular to the ab plane, 89° apart.", "Up to 9 eV, the mean ε₂, smoothed, has peaks of 4.5 at 1.9 eV, 3.1 at 5.5 eV and 7.0 at 8.6 eV.", "Light of 589 nm lies above the direct gap, so the index there is the real part of a complex one, which we haven't tested and which can change fast with the wavelength. The mean index doesn't rise from 656 nm to 486, where it is 3.21 and 1.70, so it has no Abbe number.", "Sunlight (AM1.5G) offers 22.6 mA/cm² above the band gap of 1.69 eV, of which a film 500 nm thick on a mirror, with no reflection at its front, absorbs 22.5. With only the radiative loss of a perfect absorber with that gap, a film's efficiency would be 29.0%. That is as uncertain as the absorption near the edge.", "The shift exceeds the gap that it corrects, so the strength of the absorption near the edge is uncertain. Where that absorption is strong, the index is uncertain too, even at long wavelengths. In a magnet one shift for all transitions is crude, and those within an ion's own shell, which colour many such crystals, are missing.", "The remaining notes are on the crystal's structure and ground state.", "Another structure of this formula, one built by analogy in space group C2/m too but with its atoms arranged differently, lies 34 meV per atom below the crystal.", "The magnetic order is undecided, since the lowest states are too close to rank with confidence."]}, "run_times": {"this_property": ["HSE06 single point with band energies (13 atoms, 32 k-points, bands at 5 k-points, spin-polarised): 41 s on 16 vCPUs (AMD EPYC).", "r²SCAN+U single point with independent-particle optics, 2 runs (13 atoms, 192 k-points, spin-polarised): 39 s (1 k-point for the optics, 43 empty bands) and 18 min (66 empty bands) on 16 vCPUs (AMD EPYC).", "Together these used 5.2 vCPU-hours."]}}